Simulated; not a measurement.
{"formula": "SrPt2", "space_group": "Fd-3m", "property": "surface energy and work function", "of": {"face": "(1 0 0)", "termination": "half a plane of Pt, with Sr at 0.98 Å beneath it as cut"}, "method": {"name": "r²SCAN on a slab", "program": "dft", "known_error": "In our r²SCAN tests, work functions were 0.2 eV too low on average and up to 0.7 (37 faces of 16 crystals), and five elements' mean surface energies within 21% of measurement; compounds' are untested."}, "notes": ["The surface stress is rough: in our test on one face of a metal, it went from 0.8 to 1.9 N/m with the mesh and the thickness.", "The cut leaves half of one plane on each side, and a face that ends in a whole plane can have very different values.", "The cut breaks 32.7 Sr–Pt (3.24 Å), 13.1 Pt–Pt (2.77 Å) and 6.5 Sr–Sr (3.39 Å) bonds per nm², for the two new faces together.", "The slab is bare and stoichiometric. A learned potential (PET-OMat) chose its cut and starting positions, from which r²SCAN relaxed it. A reconstruction may have been missed, and no other thickness was tried.", "The values leave out spin–orbit coupling."], "values": {"surface_energy_J_per_m2": 1.22, "work_function_eV": 3.24, "tensile_surface_stress_averaged_over_directions_N_per_m": 1.7, "outer_atoms_move_out_from_slab_middle_A": {"Pt": -0.24}}, "structure": {"origin_choice": 2, "cell": {"a": 7.821}, "sites": [["Sr", "8a", 0.125, 0.125, 0.125], ["Pt", "16d", 0.5, 0.5, 0.5]], "relaxed_in": "r²SCAN", "starting_structure": "a calculated one from the Materials Project", "slab": {"atoms": 48, "thickness_A": 15.6, "surface_cell": {"a": 5.53, "b": 11.06, "gamma": 90.0}}}, "ground_state": {"method": "r²SCAN", "program": "dft", "energy_above_hull_meV_per_atom": 0, "magnetic_order": "none"}, "notes_on_the_results": {"notes": ["Another cut of this face gives 1.29 J/m², as the mean of its two sides.", "Another cut of this face gives 1.19 J/m²."]}, "run_times": {"this_property": ["The learned potential PET-OMat, first guess at the structure, which DFT may not use (6 atoms): 7 s on 4 vCPUs (Intel Xeon).", "The learned potential PET-OMat, screening and relaxations of candidate slabs, 3 runs (at most 112 atoms): from 34 s (1 face) to 84 s (7 faces) on 16 vCPUs (AMD EPYC), summing to 2.5 min.", "r²SCAN relaxation in a fixed cell, 2 runs (cell with vacuum, 4 steps): 36 s (18 atoms, 49 k-points) and 2.4 min (48 atoms, 25 k-points) on 4 vCPUs.", "r²SCAN relaxation in a fixed cell, 5 runs (cell with vacuum): from 32 s (24 atoms, 49 k-points, 4 steps) to 90 s (48 atoms, 28 k-points, 4 steps) on 16 vCPUs (AMD EPYC), summing to 4.9 min.", "r²SCAN single point, 6 runs: from 36 s (6 atoms, 1,500 k-points) to 2.6 min (12 atoms, 900 k-points) on 4 vCPUs, summing to 7.5 min.", "r²SCAN single point (36 atoms, 60 k-points, cell with vacuum): 4 s on one H100 GPU.", "r²SCAN single point, 6 runs: from 35 s (24 atoms, 100 k-points, cell with vacuum) to 2.0 min (48 atoms, 50 k-points, cell with vacuum) on 16 vCPUs (AMD EPYC), summing to 7.1 min.", "Together these used 4.6 vCPU-hours and 4 s of an H100.", "These runs were for 7 cuts of its faces together."]}}